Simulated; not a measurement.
{"formula": "Ta2Al", "space_group": "P4_2/mnm", "property": "relaxed structure and ground state", "method": {"name": "r²SCANh", "program": "dft", "in_general": "The crystal is relaxed with density functional theory in a plane-wave PAW code, using r²SCANh, a hybrid of r²SCAN with a tenth of exact exchange, with spin. DFT starts from a learned potential's guess (PET-MAD or PET-OMat) where that lies near the starting structure, and from the starting structure too where the guess goes far. A few collinear magnetic orders are tried wherever a moment survives, and the relaxation keeps the starting symmetry unless such an order lowers it. All this is at 0 K, for perfectly ordered crystals, without zero-point energy, spin–orbit coupling, a Hubbard U or long-range dispersion forces. Here r²SCAN relaxes each crystal first and searches its magnetic orders. r²SCANh then relaxes it again on a coarser k-mesh, and its energy is corrected to the usual mesh by the change that r²SCAN shows between the two. That leaves an error of about 2 meV per atom in an insulator, and up to 20 in a metal. Where both functionals give a crystal no moments and a gap of over 0.15 eV, and r²SCAN shows that the coarser mesh displaces its structure, that is corrected in the same way."}, "notes": ["r²SCANh began from r²SCAN's result, and ran on a coarser k-mesh. Its energy is corrected to the usual mesh by the change that r²SCAN shows between the two, which in a metal leaves it uncertain by 5 to 20 meV per atom."], "values": {"volume_Å3_per_atom": 16.94, "density_g_per_cm3": 12.71, "formation_energy_eV_per_atom": -0.337, "band_gap_eV": 0.0, "magnetic_order": "none"}, "structure": {"cell": {"a": 9.906, "c": 5.177}, "sites": [["Ta", "4f", 0.3982, 0.3982, 0], ["Ta", "8i", 0.1288, 0.4648, 0], ["Ta", "8j", 0.1819, 0.1819, 0.2519], ["Al", "2a", 0, 0, 0], ["Al", "8i", 0.0661, 0.7374, 0]], "relaxed_in": "r²SCANh", "starting_structure": "a calculated one from the Materials Project", "before_relaxation": {"space_group": "P4_2/mnm", "cell": {"a": 9.905, "c": 5.195}, "sites": [["Ta", "4f", 0.398, 0.398, 0], ["Ta", "8i", 0.1292, 0.4642, 0], ["Ta", "8j", 0.1814, 0.1814, 0.2518], ["Al", "2a", 0, 0, 0], ["Al", "8i", 0.0664, 0.7376, 0]]}}, "notes_on_the_results": {"notes": ["Relaxed Ta₂Al: space group P4_2/mnm, 30 atoms in the primitive cell, 16.94 Å³ per atom, 12.71 g/cm³", "Neighbours: Ta1 has 9 Ta at 2.75 to 3.30 Å and 6 Al (2 at 2.96 and 4 at 3.06 Å). Ta2 has 10 Ta (2 at 2.65 to 2.75 and 8 at 3.13 to 3.19 Å) and 4 Al (1 at 2.77, 1 at 2.78 and 2 at 2.82 Å). Ta3 has 9 Ta (2 at 2.57 to 2.61 and 7 at 3.13 to 3.30 Å) and 5 Al (3 at 2.86 and 2 at 2.89 Å). Al1 has 4 Al at 2.68 Å and 8 Ta (4 at 2.86 and 4 at 2.96 Å) [icosahedron]. Al2 has 2 Al at 2.68 and 2.75 Å and 10 Ta at 2.77 to 3.06 Å [icosahedron].", "Formation energy: −0.337 eV per atom, from bcc Ta (space group Im-3m) and fcc Al (space group Fm-3m).", "Magnetism: no moments. No lower state with moments came from a search in r²SCAN, or from a start with high spins in r²SCANh.", "r²SCAN had relaxed the crystal to 16.96 Å³ per atom.", "Band gap (r²SCANh): none, so it is a metal."]}, "run_times": {"this_calculation": ["The learned potential PET-MAD, first guess at the structure, which DFT may not use (30 atoms): 12 s on 4 vCPUs (Intel Xeon).", "r²SCAN single point, 3 runs (30 atoms): from 25 s (24 k-points, spin-polarised) to 32 s (72 k-points, light settings) on 4 vCPUs, summing to 83 s.", "r²SCAN single point, 11 runs: from 9 s (30 atoms, 72 k-points, spin-polarised, light settings) to 3.3 min (60 atoms, 36 k-points, spin-polarised, light settings) on 16 vCPUs, summing to 5.9 min.", "r²SCAN relaxation (30 atoms, 72 k-points, 5 steps): 11 s on 16 vCPUs (AMD EPYC).", "r²SCANh single point, 3 runs (30 atoms, 45 k-points): from 2.1 min to 6.7 min (spin-polarised) on 32 vCPUs (AMD EPYC), summing to 12 min.", "r²SCANh relaxation (30 atoms, 45 k-points, 4 steps): 5.9 min on 32 vCPUs (AMD EPYC).", "Together these used 11 vCPU-hours."]}}